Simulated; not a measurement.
{"series": "Crystals in Pm-3m with 1 Ti and 3 X in the primitive cell: Hall coefficients", "what_changes": "the element X, and at times its site or the structure's type", "about": "These values are gathered from the members' own records, and the series may have further members that aren't given here. A pair of members is compared in the methods that have both. The methods disagree on it if two put it in opposite orders, each by more than any stated margin, and it's otherwise too close to tell if one is within that margin. Signs are counted likewise. A percentage is null where the mean size is within the margin. Agreement between methods doesn't show that they're right.", "quantities": [{"quantity": "the mean weak-field Hall coefficient at 295 K, for equal mean free paths, in 1e-10 m³/C", "methods_and_checks": ["Plane-wave PAW DFT, on perfect crystals at zero pressure, some of which may really be disordered, or stable only at another pressure or temperature. The main method is r²SCAN. Every method takes the main one's 0 K lattice. The transport is semiclassical, and the scattering isn't calculated: all states are assumed to have equal paths. The mean is a third of the Hall tensor's trace, and is negative for electrons. Our Hall coefficients missed their lab check, which was fixed beforehand for equal paths. In 15 nonmagnetic compounds at room temperature, two of them silicides and none an aluminide, the main method's differed from the measured ones by a median 59%, with one sign wrong, and 5 of 14 elements' signs were wrong too. For equal times the compounds' differed by 57%, with no sign wrong. With the phonons' own scattering they differed by 39%, with no sign wrong, in the 14 that gave a value. Most of the measurements are of films or were read off figures, and three doubtful ones were left out. Other studies of three of our worst misses, which we looked for only afterwards, differ from those used by up to tenfold and lie nearer to ours, so these figures may overstate our errors up to twofold."], "members": [{"member": "TiRh3 (Pm-3m)", "r²SCAN": 1.38, "PBEsol": 1.25, "LAK": 1.37, "HSE06": 1.68, "r²SCAN with spin–orbit coupling": 1.4}, {"member": "TiPd3 (Pm-3m)", "note": "The mean Hall coefficient's sign depends on the scattering: r²SCAN's for equal paths is the opposite of that for equal times and the phonons' own scattering in r²SCAN, PBEsol and RPBE, and so may be wrong.", "r²SCAN": -10.3, "PBEsol": -12.0, "LAK": -8.85, "HSE06": -12.1, "r²SCAN with spin–orbit coupling": -10.4}, {"member": "TiIr3 (Pm-3m)", "note": "In HSE06 the program warned of a possible lower state, with a gap or unpaired spins, though true metals can get that warning too. None was searched for.", "r²SCAN": 1.78, "PBEsol": 1.59, "LAK": 1.85, "HSE06": 2.04, "r²SCAN with spin–orbit coupling": 1.48}, {"member": "TiPt3 (Pm-3m)", "note": "The mean Hall coefficient's sign depends on the scattering: r²SCAN's for equal paths is the opposite of that for equal times and the phonons' own scattering in r²SCAN, PBEsol and RPBE, and so may be wrong. At 0 K, finer settings move r²SCAN's Hall tensor for equal paths and times by over 5% of its largest component. In r²SCAN its bands' parts of the mean Hall coefficient for equal paths nearly cancel, so unequal scattering could change even its sign. In r²SCAN, PBEsol and LAK the Hall tensor's terms change sharply with energy, which our row of energies may not resolve, so at 295 K it may be 10% off or more. ", "r²SCAN": -0.952, "PBEsol": -0.379, "LAK": -1.29, "HSE06": -26.6, "r²SCAN with spin–orbit coupling": -8.59}], "agreement": {"margin": 0.05, "all methods": {"on_each_member's_sign": {"agree": 4, "disagree": 0}, "on_each_pair's_order": {"agree": 5, "disagree": 1}}, "PBEsol against r²SCAN": {"on_each_member's_sign": {"agree": 4, "disagree": 0}, "on_each_pair's_order": {"agree": 6, "disagree": 0}, "mean_difference": -0.362, "mean_absolute_difference_as_percent_of_the_mean_size": 18.0, "mean_absolute_difference_in_changes_between_members_as_percent_of_their_mean_size": 17.8}, "LAK against r²SCAN": {"on_each_member's_sign": {"agree": 4, "disagree": 0}, "on_each_pair's_order": {"agree": 6, "disagree": 0}, "mean_difference": 0.293, "mean_absolute_difference_as_percent_of_the_mean_size": 13.0, "mean_absolute_difference_in_changes_between_members_as_percent_of_their_mean_size": 14.1}, "HSE06 against r²SCAN": {"on_each_member's_sign": {"agree": 4, "disagree": 0}, "on_each_pair's_order": {"agree": 5, "disagree": 1}, "mean_difference": -6.72, "mean_absolute_difference_as_percent_of_the_mean_size": 194.3, "mean_absolute_difference_in_changes_between_members_as_percent_of_their_mean_size": 207.2}, "r²SCAN with spin–orbit coupling against r²SCAN": {"on_each_member's_sign": {"agree": 4, "disagree": 0}, "on_each_pair's_order": {"agree": 6, "disagree": 0}, "mean_difference": -2.0, "mean_absolute_difference_as_percent_of_the_mean_size": 55.9, "mean_absolute_difference_in_changes_between_members_as_percent_of_their_mean_size": 60.1}}}, {"quantity": "the mean weak-field Hall coefficient at 295 K, for equal relaxation times, in 1e-10 m³/C", "methods_and_checks": ["Plane-wave PAW DFT, on perfect crystals at zero pressure, some of which may really be disordered, or stable only at another pressure or temperature. The main method is r²SCAN. Every method takes the main one's 0 K lattice. The transport is semiclassical, and the scattering isn't calculated: all states are assumed to have equal times. The mean is a third of the Hall tensor's trace, and is negative for electrons. Our Hall coefficients missed their lab check, which was fixed beforehand for equal paths. In 15 nonmagnetic compounds at room temperature, two of them silicides and none an aluminide, the main method's differed from the measured ones by a median 59%, with one sign wrong, and 5 of 14 elements' signs were wrong too. For equal times the compounds' differed by 57%, with no sign wrong. With the phonons' own scattering they differed by 39%, with no sign wrong, in the 14 that gave a value. Most of the measurements are of films or were read off figures, and three doubtful ones were left out. Other studies of three of our worst misses, which we looked for only afterwards, differ from those used by up to tenfold and lie nearer to ours, so these figures may overstate our errors up to twofold."], "members": [{"member": "TiRh3 (Pm-3m)", "r²SCAN": 2.04, "PBEsol": 2.0, "LAK": 2.06, "HSE06": 2.36, "r²SCAN with spin–orbit coupling": 2.07}, {"member": "TiPd3 (Pm-3m)", "note": "The mean Hall coefficient's sign depends on the scattering: r²SCAN's for equal paths is the opposite of that for equal times and the phonons' own scattering in r²SCAN, PBEsol and RPBE, and so may be wrong.", "r²SCAN": 15.9, "PBEsol": 14.6, "LAK": 16.4, "HSE06": 14.4, "r²SCAN with spin–orbit coupling": 15.7}, {"member": "TiIr3 (Pm-3m)", "note": "In HSE06 the program warned of a possible lower state, with a gap or unpaired spins, though true metals can get that warning too. None was searched for.", "r²SCAN": 1.99, "PBEsol": 1.93, "LAK": 1.99, "HSE06": 2.59, "r²SCAN with spin–orbit coupling": 1.61}, {"member": "TiPt3 (Pm-3m)", "note": "The mean Hall coefficient's sign depends on the scattering: r²SCAN's for equal paths is the opposite of that for equal times and the phonons' own scattering in r²SCAN, PBEsol and RPBE, and so may be wrong. At 0 K, finer settings move r²SCAN's Hall tensor for equal paths and times by over 5% of its largest component. In r²SCAN its bands' parts of the mean Hall coefficient for equal paths nearly cancel, so unequal scattering could change even its sign. In r²SCAN, PBEsol and LAK the Hall tensor's terms change sharply with energy, which our row of energies may not resolve, so at 295 K it may be 10% off or more. ", "r²SCAN": 12.9, "PBEsol": 13.5, "LAK": 13.2, "HSE06": 9.52, "r²SCAN with spin–orbit coupling": 6.32}], "agreement": {"margin": 0.05, "all methods": {"on_each_member's_sign": {"agree": 4, "disagree": 0}, "on_each_pair's_order": {"agree": 5, "disagree": 1}}, "PBEsol against r²SCAN": {"on_each_member's_sign": {"agree": 4, "disagree": 0}, "on_each_pair's_order": {"agree": 5, "disagree": 0, "too_close_to_tell": 1}, "mean_difference": -0.2, "mean_absolute_difference_as_percent_of_the_mean_size": 6.1, "mean_absolute_difference_in_changes_between_members_as_percent_of_their_mean_size": 10.9}, "LAK against r²SCAN": {"on_each_member's_sign": {"agree": 4, "disagree": 0}, "on_each_pair's_order": {"agree": 5, "disagree": 0, "too_close_to_tell": 1}, "mean_difference": 0.205, "mean_absolute_difference_as_percent_of_the_mean_size": 2.5, "mean_absolute_difference_in_changes_between_members_as_percent_of_their_mean_size": 3.4}, "HSE06 against r²SCAN": {"on_each_member's_sign": {"agree": 4, "disagree": 0}, "on_each_pair's_order": {"agree": 5, "disagree": 0, "too_close_to_tell": 1}, "mean_difference": -0.99, "mean_absolute_difference_as_percent_of_the_mean_size": 17.7, "mean_absolute_difference_in_changes_between_members_as_percent_of_their_mean_size": 26.2}, "r²SCAN with spin–orbit coupling against r²SCAN": {"on_each_member's_sign": {"agree": 4, "disagree": 0}, "on_each_pair's_order": {"agree": 5, "disagree": 0, "too_close_to_tell": 1}, "mean_difference": -1.78, "mean_absolute_difference_as_percent_of_the_mean_size": 21.9, "mean_absolute_difference_in_changes_between_members_as_percent_of_their_mean_size": 38.0}}}, {"quantity": "the mean weak-field Hall coefficient at 295 K, for the phonons' own scattering, in 1e-10 m³/C", "methods_and_checks": ["Plane-wave PAW DFT, on perfect crystals at zero pressure, some of which may really be disordered, or stable only at another pressure or temperature. The main method is r²SCAN. The linearised Boltzmann equation was solved at 295 K, at each functional's own 0 K lattice and without spin–orbit coupling, with harmonic phonons and their couplings from density-functional perturbation theory. It leaves out thermal expansion, anharmonicity, defects and all other scattering. The mean is a third of the Hall tensor's trace, and is negative for electrons. Our Hall coefficients missed their lab check, which was fixed beforehand for equal paths. In 15 nonmagnetic compounds at room temperature, two of them silicides and none an aluminide, the main method's differed from the measured ones by a median 59%, with one sign wrong, and 5 of 14 elements' signs were wrong too. For equal times the compounds' differed by 57%, with no sign wrong. With the phonons' own scattering they differed by 39%, with no sign wrong, in the 14 that gave a value. Most of the measurements are of films or were read off figures, and three doubtful ones were left out. Other studies of three of our worst misses, which we looked for only afterwards, differ from those used by up to tenfold and lie nearer to ours, so these figures may overstate our errors up to twofold."], "members": [{"member": "TiRh3 (Pm-3m)", "r²SCAN": 2.57, "PBEsol": 2.53, "RPBE": 2.65}, {"member": "TiPd3 (Pm-3m)", "note": "In r²SCAN the resistivity hadn't converged with the scattering's mesh.", "r²SCAN": 16.0, "PBEsol": 16.3, "RPBE": 16.7}, {"member": "TiIr3 (Pm-3m)", "note": "In HSE06 the program warned of a possible lower state, with a gap or unpaired spins, though true metals can get that warning too. None was searched for.", "r²SCAN": 3.21, "PBEsol": 2.98, "RPBE": 3.25}, {"member": "TiPt3 (Pm-3m)", "r²SCAN": 30.5, "PBEsol": 29.0, "RPBE": 30.5}], "agreement": {"margin": 0.05, "all methods": {"on_each_member's_sign": {"agree": 4, "disagree": 0}, "on_each_pair's_order": {"agree": 6, "disagree": 0}}, "PBEsol against r²SCAN": {"on_each_member's_sign": {"agree": 4, "disagree": 0}, "on_each_pair's_order": {"agree": 6, "disagree": 0}, "mean_difference": -0.367, "mean_absolute_difference_as_percent_of_the_mean_size": 4.0, "mean_absolute_difference_in_changes_between_members_as_percent_of_their_mean_size": 5.8}, "RPBE against r²SCAN": {"on_each_member's_sign": {"agree": 4, "disagree": 0}, "on_each_pair's_order": {"agree": 6, "disagree": 0}, "mean_difference": 0.205, "mean_absolute_difference_as_percent_of_the_mean_size": 1.6, "mean_absolute_difference_in_changes_between_members_as_percent_of_their_mean_size": 2.2}}}, {"quantity": "the transverse magnetoresistance at 295 K, in 10 T and for a path of 10 nm, in %", "methods_and_checks": ["Plane-wave PAW DFT, on perfect crystals at zero pressure, some of which may really be disordered, or stable only at another pressure or temperature. The main method is r²SCAN. Every method takes the main one's 0 K lattice. The transport is semiclassical, and the scattering isn't calculated: all states are assumed to have equal paths. It's a mean over three axes at right angles, and has no lab check."], "members": [{"member": "TiRh3 (Pm-3m)", "r²SCAN": 0.41, "PBEsol": 0.53, "LAK": 0.31, "HSE06": 0.28, "r²SCAN with spin–orbit coupling": 0.37}, {"member": "TiPd3 (Pm-3m)", "r²SCAN": 0.73, "PBEsol": 0.74, "LAK": 0.66, "HSE06": 0.68, "r²SCAN with spin–orbit coupling": 0.63}, {"member": "TiIr3 (Pm-3m)", "note": "In HSE06 the program warned of a possible lower state, with a gap or unpaired spins, though true metals can get that warning too. None was searched for.", "r²SCAN": 1.1, "PBEsol": 1.1, "LAK": 1.2, "HSE06": 0.76, "r²SCAN with spin–orbit coupling": 0.63}, {"member": "TiPt3 (Pm-3m)", "r²SCAN": 2.5, "PBEsol": 2.5, "LAK": 2.6, "HSE06": 1.3, "r²SCAN with spin–orbit coupling": 1.8}], "agreement": {"margin": 0.01, "all methods": {"on_each_member's_sign": {"agree": 4, "disagree": 0}, "on_each_pair's_order": {"agree": 5, "disagree": 0, "too_close_to_tell": 1}}, "PBEsol against r²SCAN": {"on_each_member's_sign": {"agree": 4, "disagree": 0}, "on_each_pair's_order": {"agree": 6, "disagree": 0}, "mean_difference": 0.0325, "mean_absolute_difference_as_percent_of_the_mean_size": 2.7, "mean_absolute_difference_in_changes_between_members_as_percent_of_their_mean_size": 5.6}, "LAK against r²SCAN": {"on_each_member's_sign": {"agree": 4, "disagree": 0}, "on_each_pair's_order": {"agree": 6, "disagree": 0}, "mean_difference": 0.0075, "mean_absolute_difference_as_percent_of_the_mean_size": 7.8, "mean_absolute_difference_in_changes_between_members_as_percent_of_their_mean_size": 11.6}, "HSE06 against r²SCAN": {"on_each_member's_sign": {"agree": 4, "disagree": 0}, "on_each_pair's_order": {"agree": 6, "disagree": 0}, "mean_difference": -0.43, "mean_absolute_difference_as_percent_of_the_mean_size": 36.3, "mean_absolute_difference_in_changes_between_members_as_percent_of_their_mean_size": 55.1}, "r²SCAN with spin–orbit coupling against r²SCAN": {"on_each_member's_sign": {"agree": 4, "disagree": 0}, "on_each_pair's_order": {"agree": 5, "disagree": 0, "too_close_to_tell": 1}, "mean_difference": -0.328, "mean_absolute_difference_as_percent_of_the_mean_size": 27.6, "mean_absolute_difference_in_changes_between_members_as_percent_of_their_mean_size": 35.4}}}]}